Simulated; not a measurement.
{"formula": "Ti3Ni12Sn", "space_group": "P4/mmm", "property": "Mössbauer parameters", "of": {"nucleus": "119Sn"}, "method": {"name": "r²SCAN", "program": "dft", "known_error": "In our tests its isomer shifts missed 27 measured ones by 0.12 mm/s on average, and its splittings were typically a quarter off, and too large for tin(II)."}, "notes": ["The parameters are for atoms at rest. Velocities are for the γ ray of 23.87 keV. The splitting has the sign of eQVzz, for the excited level's tabulated quadrupole moment Q of −132 mb (Stone, IAEA, INDC(NDS)-0833, 2021).", "The isomer shift is against CaSnO₃ or SnO₂, from the density at the nucleus by a straight line that is fitted to the measured shifts of 27 sites. How well it ranks similar crystals hasn't been tested.", "Spin–orbit coupling is left out, which can move the gradients at and beside Sn. In our tests it moved some heavy elements' by next to nothing, and Bi's in Bi₂Se₃ by over half."], "values": {"sites": {"Sn": {"isomer_shift_mm_per_s": 1.39, "quadrupole_splitting_mm_per_s": -0.22, "Vzz_1e21_V_per_m2": 2.64, "asymmetry": 0, "Vzz_axis": "along c"}}}, "structure": {"cell": {"a": 3.604, "c": 14.374}, "sites": [["Ti", "1a", 0, 0, 0], ["Ti", "2g", 0, 0, 0.2464], ["Ni", "1c", 0.5, 0.5, 0], ["Ni", "1d", 0.5, 0.5, 0.5], ["Ni", "2h", 0.5, 0.5, 0.2461], ["Ni", "4i", 0, 0.5, 0.1226], ["Ni", "4i", 0, 0.5, 0.3673], ["Sn", "1b", 0, 0, 0.5]], "relaxed_in": "r²SCAN", "starting_structure": "a calculated one from the Alexandria database"}, "ground_state": {"method": "r²SCAN", "program": "dft", "energy_above_hull_meV_per_atom": 5, "magnetic_order": "none"}, "notes_on_the_results": {"notes": ["By Löwdin's projections, Sn's valence shell holds 1.47 s and 3.11 p electrons, of which the p orbital along the axis of Vzz holds 1.05 electrons, and the two across it 1.03 each on average. These counts move charge from anions to cations, so they compare only between sites with like neighbours, and to about 0.03 electron. In our tests an imbalance of under 0.2 electron followed the gradient poorly. In a few test crystals an s electron was worth about +3.6 mm/s of shift, and a p electron −0.4."]}, "run_times": {"this_property": ["r²SCAN single point with electric field gradients (16 atoms, 972 k-points): 61 s on 16 vCPUs (Intel Xeon).", "r²SCAN single point with electric field gradients (16 atoms, 484 k-points): 37 s on 4 vCPUs (AMD EPYC).", "r²SCAN single point (16 atoms, 1,176 k-points): 28 s on 16 vCPUs (AMD EPYC).", "Together these used 26 vCPU-minutes."]}}